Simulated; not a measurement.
{"formula": "BaB2Se6", "space_group": "Cmce", "property": "electric field gradients and quadrupole couplings", "method": {"name": "r²SCAN", "program": "dft", "known_error": "In our tests on 74 crystals, 83 quadrupole couplings of various elements lay typically 10% from the measured ones, and within 25% four times in five, though small ones can be far off."}, "notes": ["The gradients are for atoms at rest. Vzz is the tensor's principal value of largest size. A coupling is the size of eQVzz/h, for the isotope's tabulated quadrupole moment Q (Stone, IAEA, INDC(NDS)-0833, 2021). A site's number counts its element's sites in the structure's order.", "The remaining notes are on the crystal's structure and ground state.", "The gap in r²SCAN is typically 20 to 30% too narrow, by our tests."], "caution": "Some of these results are doubtful; see the notes after them.", "values": {"sites": {"Ba": {"Vzz_1e21_V_per_m2": -7.36, "asymmetry": 0.28, "isotope": "137Ba", "quadrupole_coupling_size_MHz": 42.0, "highest_NQR_line_MHz": 21.3}, "B": {"Vzz_1e21_V_per_m2": 0.143, "asymmetry": 0.96, "Vzz_axis": "along a", "isotope": "11B", "quadrupole_coupling_size_MHz": 0.14, "highest_NQR_line_MHz": 0.08}, "Se1": {"Vzz_1e21_V_per_m2": -28.3, "asymmetry": 0.18}, "Se2": {"Vzz_1e21_V_per_m2": 47.6, "asymmetry": 0.75}}}, "structure": {"cell": {"a": 11.398, "b": 7.715, "c": 10.515}, "sites": [["Ba", "4a", 0, 0, 0], ["B", "8d", 0.3867, 0, 0], ["Se", "8f", 0, 0.0993, 0.3634], ["Se", "16g", 0.208, 0.1853, 0.5921]], "relaxed_in": "r²SCAN", "starting_structure": "a measured one from the Crystallography Open Database"}, "ground_state": {"method": "r²SCAN", "program": "dft", "energy_above_hull_meV_per_atom": 4, "magnetic_order": "none"}, "notes_on_the_results": {"notes": ["By Löwdin's projections, B's p orbital along the axis of Vzz holds 0.75 electrons, and the two across it 0.79 each on average. These counts move charge from anions to cations, so they compare only between sites with like neighbours, and to about 0.03 electron. In our tests an imbalance of under 0.2 electron followed the gradient poorly.", "Where the asymmetry is near 1, Vzz's sign and axis say little."]}, "run_times": {"this_property": ["r²SCAN single point with electric field gradients (18 atoms, 96 k-points): 24 s on 4 vCPUs (AMD EPYC).", "r²SCAN single point (18 atoms, 96 k-points): 35 s on 4 vCPUs (AMD EPYC).", "Together these used 3.9 vCPU-minutes."]}}